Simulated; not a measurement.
{"formula": "ZnTeO4", "space_group": "Pnc2", "property": "refractive index and optical absorption", "method": {"name": "r²SCAN by independent particles, moved to HSE06's gap, without excitons, local fields, phonons or spin–orbit coupling", "program": "dft", "known_error": "In our tests on 54 crystals with direct gaps over 1.2 eV, it missed the refractive index measured below the gap by 3% on average, while Abbe numbers were about a quarter too high, and absorption near the edge was often only half the measured."}, "notes": ["The onsets share the error of HSE06's gap. In our tests on 31 oxides and halides of Zn, Cd, Ga, In, Ge, Sn or Sb, HSE06's gap was nearly always narrower than the measured one, by 0.55 eV on average.", "The remaining notes are on the crystal's structure and ground state.", "The gap of an oxide of Zn, Cd, In or tetravalent Sn in r²SCAN is often half the real one."], "caution": "Some of these results are doubtful; see the notes after them.", "values": {"refractive_index_at_long_wavelengths": 2.04, "electronic_permittivity": 4.16, "refractive_index_at_589_nm": 2.11, "refractive_index_at_589_nm_by_polarisation": {"along a": 2.12, "along b": 2.11, "along c": 2.09}, "birefringence_at_long_wavelengths": 0.039, "birefringence_at_589_nm": 0.024, "abbe_number": null, "onset_of_direct_absorption_at_1_per_μm_eV": 3.0, "onset_above_band_gap_eV": 0.73, "onset_of_direct_absorption_at_10_per_μm_eV": 3.95, "direct_absorption_at_589_nm_per_μm": 0, "efficiency_of_an_ideal_solar_cell_0.5_μm_thick_by_direct_absorption_percent": 5.9}, "structure": {"cell": {"a": 5.148, "b": 4.609, "c": 5.583}, "sites": [["Zn", "2a", 0, 0, 0], ["Te", "2b", 0.5, 0, 0.324], ["O", "4c", 0.1933, 0.2094, 0.2903], ["O", "4c", 0.3411, 0.7439, 0.5619]], "relaxed_in": "r²SCAN", "starting_structure": "a calculated one from the Alexandria database"}, "ground_state": {"method": "r²SCAN", "program": "dft", "energy_above_hull_meV_per_atom": 23, "magnetic_order": "none"}, "notes_on_the_results": {"notes": ["Every transition is moved up by 1.17 eV, which makes the least direct gap 2.27 eV, as in HSE06. That is also its band gap.", "The transition across r²SCAN's least direct gap, at Γ, is weak: its Kane energy 2|p|²/m is 0.02 eV, as a mean over polarisations (0.05 along a, 0.00 along b and 0.00 along c). The first transition at that point whose mean Kane energy is 1 eV or more lies 0.84 eV higher.", "Direct absorption that is under 1 per μm, but can still matter in a thick piece, begins at the least direct gap of 2.27 eV.", "Some polarisation reaches 1 per μm at 2.93 eV, and at 3.14 eV all of them do, a spread of 0.21 eV. By axis, it is first reached at 3.14 eV along a, 3.11 eV along b and 2.93 eV along c.", "Up to 9 eV, the mean ε₂, smoothed by 0.1 eV, has a peak of 2.4 at 5.8 eV.", "The mean index rises by 0.0647 from 656 to 486 nm, for an Abbe number of 17.1, which doesn't count, since the crystal absorbs at or near those wavelengths.", "Sunlight (AM1.5G) offers 9.5 mA/cm² above the band gap of 2.27 eV, of which a film 500 nm thick on a mirror, with no reflection at its front, absorbs 3.3. With only the radiative loss of a perfect absorber with that gap, a film's efficiency would be 5.9%. That is as uncertain as the absorption near the edge.", "The shift exceeds the gap that it corrects, so the strength of the absorption near the edge is uncertain. If p, d or f levels of Te form a band edge, spin–orbit coupling mixes them, which can brighten a weak or forbidden transition, though not one that parity forbids, and can shrink the spread between polarisations.", "The remaining notes are on the crystal's structure and ground state.", "The crystal lies 23 meV per atom above another structure of this formula, one built by analogy with a form of CuTeO₄, in space group Pbcn."]}, "run_times": {"this_property": ["HSE06 single point with band energies (12 atoms, 108 k-points, bands at 4 k-points): 20 s on 16 vCPUs (AMD EPYC).", "r²SCAN single point with independent-particle optics (12 atoms, 120 k-points, 60-point k-mesh for the optics, 84 bands, k·p interpolation between the k-points): 43 s on 4 vCPUs (AMD EPYC).", "r²SCAN single point with independent-particle optics (12 atoms, 120 k-points, 1 k-point for the optics, 16 empty bands): 25 s on 4 vCPUs (AMD EPYC).", "Together these used 9.9 vCPU-minutes."]}}